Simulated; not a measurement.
{"formula": "Mg2HgTe3", "space_group": "Cc", "property": "lattice thermal conductivity", "of": {"temperature_K": 300}, "method": {"name": "the phonons' Boltzmann equation with three-phonon, four-phonon and isotope scattering, and wave-like tunnelling between branches, on forces from r²SCAN+rVV10", "program": "The DFT code, phono3py 4.13 and FourPhonon 1.3, with our own scripts for the force constants", "known_error": "In our test of r²SCAN near 300 K on 44 crystals that are bonded in three dimensions, it lay typically 13% above single crystals' measured values and 50% above polycrystals', and one in ten was off by a factor of 2."}, "notes": ["Mg and Hg are ordered here on sites with like surroundings, over which a real sample may mix them at random. The conductivity is the ordered model's. Scattering by disorder is left out, so the disordered alloy's may be several times lower, above all where it mixes unlike masses.", "The conductivity is a mean over directions, for the perfect lattice as it is at 0 K, whether or not that survives to this temperature.", "The force constants were fitted to the forces in 142 randomly displaced supercells, with Born charges found by perturbation theory with r²SCAN.", "The strongest bonds set the cubic forces' share, which says little of a loosely held atom.", "The carriers' medians are weighted by the heat that each mode carries, and that of the free path needn't be the product of the other two. These medians follow whichever modes still carry the heat, so more scattering can raise them.", "Branches are counted from the lowest at each wavevector.", "The phonons' mesh has 810 wavevectors, and a listed mode's share of the heat is that of all its equivalent wavevectors together. The modes nearest Γ also stand for the longer waves that the mesh misses, so their shares, and those of the lowest frequencies, depend on the mesh. The four-phonon rates are sampled at random, so the lifetime and share of a mode that is scattered mostly that way can be far off.", "Tunnelling between branches is in the conductivity, and is left out of the shares of the heat and of the medians.", "The grains' walls are taken to scatter every phonon. The values by axis within one grain have the bulk crystal's tunnelling.", "This cell is nearly made up of copies of a smaller one, whose branches it folds together, so tunnelling's share isn't settled. In our test, on structures that a learned potential relaxed and with its forces, practically pure MgO, Si and AlN in cells of 16 to 64 atoms got 11 to 25% less conductivity than in their own cells, and up to 22% of it counted as tunnelling, against under 1%.", "An element's sites are numbered in the order in which the structure lists them.", "Wavevectors q are in the reciprocal axes of the conventional cell. After ≡ comes the shortest equivalent one.", "The values leave out spin–orbit coupling.", "The remaining notes are on the crystal's structure and ground state.", "The gap in r²SCAN+rVV10 is typically 20 to 30% too narrow, by our tests.", "With spin–orbit coupling a gap in r²SCAN+rVV10 is usually too narrow, so it needn't be nearer the real one than the gap without."], "values": {"conductivity_W_per_m_K": 1.2, "conductivity_by_axis_W_per_m_K": {"a": 1.2, "b": 1.0, "c": 1.2}, "principal_conductivities_W_per_m_K": [1.0, 1.2, 1.3], "isotopically_pure_conductivity_W_per_m_K": 1.2, "conductivity_in_100_nm_grains_W_per_m_K": 0.7, "conductivity_by_axis_within_one_100_nm_grain_W_per_m_K": {"a": 0.7, "b": 0.58, "c": 0.8}, "frequency_below_which_heat_is_carried_in_100_nm_grains_cm-1": {"50%": 30, "90%": 79}, "percent_of_heat_by_the_lowest_three_branches_in_100_nm_grains": 47, "lattice_thermal_diffusivity_mm2_per_s": 0.99, "isochoric_heat_capacity_MJ_per_m3_K": 1.17, "heat_carriers": {"median_free_path_nm": 75, "median_speed_km_per_s": 1.5, "median_lifetime_ps": 42, "percent_of_heat_capacity_that_carries_half_the_heat": 0.35}, "frequency_below_which_heat_is_carried_cm-1": {"50%": 18, "90%": 72}, "percent_of_heat_by_frequency_cm-1": {"0 to 10": 20, "10 to 20": 39, "20 to 30": 11, "30 to 40": 4, "40 to 50": 6, "50 to 60": 4, "60 to 70": 6, "70 to 80": 5, "80 to 90": 2, "over 90": 3}, "percent_of_heat_by_branch": {"1": 28, "2": 27, "3": 13, "4": 1, "5": 3, "6": 1, "7 to 36": 27}, "modes_that_carry_the_most_heat": [{"branch": 3, "at": "q = (0, 1/5, 0)", "equivalent_wavevectors": 2, "frequency_cm-1": 16, "speed_km_per_s": 3.1, "lifetime_ps": 89, "percent_of_heat": 3.9}, {"branch": 1, "at": "q = (0, 1/5, 1/9)", "equivalent_wavevectors": 4, "frequency_cm-1": 10, "speed_km_per_s": 1.7, "lifetime_ps": 140, "percent_of_heat": 2.9}, {"branch": 2, "at": "q = (1/9, 1/5, 0)", "equivalent_wavevectors": 4, "frequency_cm-1": 13, "speed_km_per_s": 1.9, "lifetime_ps": 110, "percent_of_heat": 2.9}, {"branch": 2, "at": "q = (0, 0, 1/9)", "equivalent_wavevectors": 2, "frequency_cm-1": 7, "speed_km_per_s": 1.5, "lifetime_ps": 290, "percent_of_heat": 2.7}, {"branch": 3, "at": "q = (1/9, 1/5, 0)", "equivalent_wavevectors": 4, "frequency_cm-1": 22, "speed_km_per_s": 2.8, "lifetime_ps": 42, "percent_of_heat": 2.5}, {"branch": 3, "at": "q = (1/9, 0, 0)", "equivalent_wavevectors": 2, "frequency_cm-1": 18, "speed_km_per_s": 3.4, "lifetime_ps": 50, "percent_of_heat": 2.4}, {"branch": 2, "at": "q = (0, 1/5, 1/9)", "equivalent_wavevectors": 4, "frequency_cm-1": 13, "speed_km_per_s": 1.8, "lifetime_ps": 96, "percent_of_heat": 2.4}, {"branch": 2, "at": "q = (1/9, 0, −1/9)", "equivalent_wavevectors": 2, "frequency_cm-1": 10, "speed_km_per_s": 1.7, "lifetime_ps": 180, "percent_of_heat": 2.3}], "heat_capacity_weighted_anharmonic_linewidth_percent_of_frequency": 2.8, "cubic_forces_at_classical_thermal_displacements_percent_of_harmonic": 25, "four_phonon_percent_of_heat_carrying_phonons_scattering": 26, "tunnelling_percent_of_conductivity": null}, "structure": {"cell": {"a": 7.917, "b": 13.709, "c": 7.936, "beta": 109.59}, "sites": [["Mg", "4a", 0, 0.0827, 0], ["Mg", "4a", 0.0044, 0.2496, 0.5006], ["Hg", "4a", 0.0025, 0.4159, 0.9991], ["Te", "4a", 0.3739, 0.0854, 0.1207], ["Te", "4a", 0.3771, 0.253, 0.6286], ["Te", "4a", 0.3832, 0.4161, 0.128]], "relaxed_in": "r²SCAN+rVV10", "starting_structure": "a calculated one from the Alexandria database"}, "ground_state": {"method": "r²SCAN+rVV10", "program": "dft", "energy_above_hull_meV_per_atom": 12, "magnetic_order": "none"}, "notes_on_the_results": {"notes": ["The direction of the lowest principal value lies along b.", "The conductivity would be 40% higher without four-phonon scattering, and 1% lower in the relaxation-time approximation.", "Our own correction for the longest sound waves, which phono3py's mesh samples poorly, gives 16% of the conductivity.", "Tunnelling isn't calculated again for the mean values without four-phonon scattering, with one isotope of each element and in grains, but is held at 0.09 W/(m K).", "By the fitted force constants, the lowest optical mode at Γ is 24 cm⁻¹, moving the atoms mostly along a, with 64% of its kinetic energy on Hg and 34% on Te (22% on Te3); and the lowest mode of the waves that double the cell, at the zone-boundary point q = (1, 0, 0) ≡ (0, 1, 0), is 20 cm⁻¹, with 67% of its kinetic energy on Hg and 32% on Te (26% on Te1). Under 40 cm⁻¹ the fit can be off by tens of cm⁻¹, and can hide a weak instability.", "A separate calculation of its harmonic spectrum, by frozen waves, found no imaginary mode at its own wavevectors."]}, "run_times": {"this_property": ["Drawing of randomly displaced supercells: 2 s on 4 vCPUs (AMD EPYC).", "r²SCAN+rVV10 single point, 76 runs: from 13 s (36 atoms, 4 k-points) to 3.7 min (36 atoms, 12 k-points) on 4 vCPUs, summing to 56 min.", "r²SCAN+rVV10 single point, 14 runs: from 3 s (48 atoms, 2×2×2 k-mesh) to 4 s (60 atoms, 12 k-points) on one H100 GPU, summing to 45 s.", "r²SCAN+rVV10 single point, 56 runs: from 6 s (36 atoms, 4 k-points) to 28 s (60 atoms, 4 k-points) on 16 vCPUs, summing to 14 min.", "r²SCAN DFPT permittivity and Born charges with their ground state (12 atoms, 36 k-points, 6×6×6 k-mesh for the density and further k-points of its own for the field's response): 8 s on one H100 GPU.", "phono3py and FourPhonon, phonon Boltzmann transport with three-phonon scattering and randomly sampled four-phonon processes, after a fit of force constants to given forces (12 atoms, 810 three-phonon q-points): 7.5 min on 16 vCPUs (AMD EPYC).", "Together these used 9.5 vCPU-hours and 54 s of an H100."]}}